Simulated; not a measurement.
{"formula": "RuTeSe", "space_group": "P2_1/c", "property": "orbital make-up of the electronic states", "method": {"name": "r²SCAN, with Löwdin's projections of the states", "program": "our DFT code", "known_error": "In our tests on 61 crystals, our DFT code and VASP agreed within 0.05 eV on a centre and 1 point on a share nine times in ten, but another choice of orbitals often changes a share by 10 to 60% of itself, and typically moves a centre by 0.1 eV, or by 0.3 for an early metal's d and 0.7 for a metal's p."}, "notes": ["Our DFT code projects the states on free atoms' orbitals, made orthogonal by Löwdin's method, and our own script averages over energy, so counts and shares are approximate.", "A shell's centre is the mean energy of the middle 80% of its filled states, over all its element's atoms, and its marks are the means around their 10% and 90% points. Its count includes its share of the bonds, so a formally empty shell has one too.", "Energies are from the valence-band top, and states are counted down to −12 eV, or −17 for Te 5s, Te 5p and Se 4p. A shell may have gaps between its marks, so its centre is a mean and needn't be a level. Weight in a distant band can pull a mark far out, and the centre too.", "The shares of the highest filled and the lowest empty state are means over any states that are degenerate with them. Those within 0.3 eV can differ, since a flatter band nearby can outweigh that state.", "The rest of the states lies in shells that aren't named, such as most elements' outer s, or in no orbital, as between the atoms. Most metals' empty p shells aren't projected on, so their neighbours' counts and shares take in part of that weight.", "These states are calculated without spin–orbit coupling, which would split Se 4p and Te 5p."], "caution": "The crystal's structure or ground state is in some doubt; see the notes after the results.", "structure": {"cell": {"a": 6.434, "b": 6.222, "c": 6.444, "beta": 105.36}, "sites": [["Ru", "4e", 0.2413, 0.0063, 0.2459], ["Te", "4e", 0.3533, 0.6285, 0.1435], ["Se", "4e", 0.14, 0.1292, 0.8572]], "relaxed_in": "r²SCAN", "starting_structure": "a calculated one from the Alexandria database"}, "values": {"filled_shells": {"Ru 4d": {"electrons_per_atom": 7.4, "centre_eV": -2.17, "lower_mark_eV": -5.0, "upper_mark_eV": -0.7}, "Te 5s": {"electrons_per_atom": 1.7, "centre_eV": -11.9, "lower_mark_eV": -13.7, "upper_mark_eV": -8.6}, "Te 5p": {"electrons_per_atom": 3.9, "centre_eV": -3.93, "lower_mark_eV": -6.5, "upper_mark_eV": -1.3}, "Se 4p": {"electrons_per_atom": 4.3, "centre_eV": -4.07, "lower_mark_eV": -6.2, "upper_mark_eV": -1.4}}, "shares_within_0.3_eV_of_the_valence_band_top_percent": {"Ru 4d": 54, "Se 4p": 23, "Te 5p": 19, "Te 5s": 1, "the rest": 4}, "shares_within_0.3_eV_of_the_conduction_band_bottom_percent": {"Ru 4d": 53, "Te 5p": 17, "Se 4p": 14, "Te 5s": 6, "the rest": 10}, "shares_of_the_highest_filled_state_percent": {"Se 4p": 34, "Ru 4d": 33, "Te 5p": 30, "the rest": 4}, "shares_of_the_lowest_empty_state_percent": {"Ru 4d": 74, "Te 5s": 9, "Se 4p": 4, "Te 5p": 4, "the rest": 9}}, "ground_state": {"method": "r²SCAN", "program": "our DFT code", "energy_above_hull_meV_per_atom": 22, "magnetic_order": "none"}, "notes_on_the_results": {"notes": ["The remaining notes are on the crystal's structure and ground state.", "Another structure of this formula, one from the Materials Project in space group P2_13, lies 6 meV per atom below the crystal.", "Without spin–orbit coupling, a narrow gap in r²SCAN of a compound of Sb, Te, Hg or Tl can be too wide as well as too narrow."]}, "run_times": {"this_property": ["Our DFT code, r²SCAN single point with density of states (12 atoms, 5×5×5 k-mesh, 9×9×9 k-mesh for the density of states): 31 s on 16 vCPUs (AMD EPYC)."]}}